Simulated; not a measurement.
{"formula": "LaPt2Au3", "space_group": "P6/mmm", "property": "plasma frequency and Fermi velocity", "method": {"name": "r²SCAN", "program": "The DFT code and BoltzTraP2 26.3.1", "known_error": "In our tests on 28 metals, its plasma frequencies missed the measured ones by 13% in the median and were mostly too high, most of all in the magnets Fe and FeSn, at 1.7 and 2.6 times the measured."}, "notes": ["BoltzTraP2 interpolated the bands from 363 irreducible k-points. The sums over the Fermi surface are at 300 K, without spin–orbit coupling. The plasma frequency is Drude's, unscreened. All electrons are taken to have one mean free path λ, which isn't calculated. Correlations that make electrons heavier are left out."], "caution": "The crystal's structure or ground state is in some doubt; see the notes after the results.", "values": {"plasma_frequency_eV": 3.63, "rms_fermi_velocity_1e5_m_per_s": 6.83, "resistivity_times_mean_free_path_1e-16_ohm_m2": 27.2, "lowest_plasma_frequency_eV": 3.13, "highest_plasma_frequency_eV": 4.46, "resistivity_times_mean_free_path_along_best_axis_1e-16_ohm_m2": 19.2, "resistivity_times_mean_free_path_along_worst_axis_1e-16_ohm_m2": 34.4}, "structure": {"cell": {"a": 5.5, "c": 4.578}, "sites": [["La", "1a", 0, 0, 0], ["Pt", "2c", "1/3", "2/3", 0], ["Au", "3g", 0.5, 0, 0.5]], "relaxed_in": "r²SCAN", "starting_structure": "a calculated one from the Alexandria database"}, "ground_state": {"method": "r²SCAN", "program": "dft", "energy_above_hull_meV_per_atom": 72, "magnetic_order": "none"}, "notes_on_the_results": {"notes": ["The plasma frequency is 3.13 eV in the ab plane and 4.46 along c, with a root mean square of 3.63. On their own k-mesh, these sums have 0.22 states per eV and atom at the Fermi level.", "The resistivity times λ is 34.4 × 10⁻¹⁶ Ω m² in the ab plane and 19.2 along c, with a harmonic mean of 27.2.", "The remaining notes are on the crystal's structure and ground state.", "The crystal lies 72 meV per atom above another structure of this formula, one built by analogy with a form of CePt₂Au₃, in space group Imm2."]}, "run_times": {"this_property": ["r²SCAN single point with band energies, 2 runs (6 atoms, 441 k-points): 20 s (bands at 72 k-points) and 23 s (bands at 152 k-points) on 4 vCPUs (Intel Xeon).", "r²SCAN single point with band energies, 3 runs (6 atoms, 441 k-points): from 8 s to 18 s (both of those: bands at 320 k-points) on 16 vCPUs (Intel Xeon), summing to 42 s.", "BoltzTraP2, band interpolation and Boltzmann transport, 3 runs (6 atoms, 4 bands): from 4 s (152 irreducible k-points) to 5 s (363 irreducible k-points) on 4 vCPUs (AMD EPYC), summing to 14 s.", "Together these used 15 vCPU-minutes."]}}